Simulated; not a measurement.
{"formula": "CrFeRuSi", "space_group": "F-43m", "property": "effective masses", "method": {"name": "r²SCAN without spin–orbit coupling or phonons, as the bare bands' conductivity masses, averaged over each edge's carriers at 300 K", "program": "The DFT code and BoltzTraP2 26.3.1"}, "notes": ["The distance to the next band is the least at one k-point, among the states within 0.1 eV of the edge.", "The masses are averaged over magnetic domains.", "The moments are held in their order, which a real crystal may have lost at 300 K. Another order, even of nearly the same energy, can halve or double a heavy mass.", "The remaining notes are on the crystal's structure and ground state.", "r²SCAN puts the magnetic metals Cr, Fe and Co too low in energy beside many of their compounds, so one that has been made can seem unstable, most of all where that element is among its competing phases.", "In an intermetallic compound, boride, carbide or silicide of a transition metal, the gap in r²SCAN can be too wide as well as too narrow.", "r²SCAN can choose the wrong magnetic order, or give one to a crystal that really has none."], "caution": "Some of these results are doubtful; see the notes after them.", "structure": {"cell": {"a": 5.739}, "sites": [["Cr", "4a", 0, 0, 0], ["Fe", "4c", 0.25, 0.25, 0.25], ["Ru", "4d", 0.75, 0.75, 0.75], ["Si", "4b", 0.5, 0.5, 0.5]], "relaxed_in": "r²SCAN", "starting_structure": "a calculated one from the Open Quantum Materials Database"}, "values": {"electron_mass_mₑ": 3.8, "electron_density_of_states_mass_mₑ": 10, "effective_density_of_conduction_states_at_300_K_per_cm3": 8.4e+20, "distance_to_the_next_conduction_band_of_its_spin_eV": 0.09, "hole_mass_mₑ": 0.63, "hole_density_of_states_mass_mₑ": 0.78, "effective_density_of_valence_states_at_300_K_per_cm3": 1.7e+19, "distance_to_the_next_valence_band_of_its_spin_eV": 0.0}, "ground_state": {"method": "r²SCAN", "program": "dft", "energy_above_hull_meV_per_atom": 99, "magnetic_order": "antiferromagnetic"}, "notes_on_the_results": {"notes": ["HSE06 leaves no gap, so the real crystal may be a semimetal without these band edges.", "The magnetic cell is twice as large as the crystal's primitive cell. That folds the bands, so the next band can be the same one, brought from another wavevector."], "on_the_method": {"known_error": "We have no test on magnets or on bands as narrow as its electrons', whose masses depend strongly on the functional, and whose real carriers often hop as small polarons."}}, "run_times": {"this_property": ["r²SCAN single point with band energies, 2 runs (8 atoms, 500 k-points, spin-polarised): 16 s (bands at 58 k-points) and 18 s (bands at 32 k-points) on 4 vCPUs (AMD EPYC).", "r²SCAN single point with band energies, 4 runs (8 atoms, 500 k-points, spin-polarised): from 15 s (bands at 258 k-points) to 21 s (bands at 320 k-points) on 16 vCPUs (AMD EPYC), summing to 74 s.", "BoltzTraP2, band interpolation and Boltzmann transport (8 atoms, 14 bands, 602 irreducible k-points): 41 s on 4 vCPUs (AMD EPYC).", "Together these used 25 vCPU-minutes."]}}